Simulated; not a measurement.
{"formula": "AgCuHgSiSe4", "space_group": "I-4", "property": "point defect", "of": {"defect": "F on Se's site"}, "method": {"name": "HSE06 supercell at one k-point, with the atoms held where r²SCAN left them after a search in PBEsol, and corrected for its size", "program": "VASP 6.6.1, with our DFT code for the band gap and the permittivities, and pydefect 0.10.1 for the correction", "known_error": "Twenty donors' levels were 0.13 eV from measured ones on average, but the eight deeper than 0.1 eV were 0.3 off and the worst 1.2."}, "notes": ["A shallow level's depth isn't the hybrid's own, since the model takes its mass and permittivity from the study in r²SCAN.", "The remaining notes are on the crystal's structure and ground state.", "r²SCAN puts Cu's and Ag's filled d levels too high, so such a compound's gap is typically 0.6 to 1.1 eV too narrow, and can close."], "caution": "Some of these results are doubtful; see the notes after them.", "structure": {"cell": {"a": 5.864, "c": 11.209}, "sites": [["Ag", "2a", 0, 0, 0], ["Cu", "2b", 0, 0, 0.5], ["Hg", "2c", 0, 0.5, 0.25], ["Si", "2d", 0, 0.5, 0.75], ["Se", "8g", 0.2034, 0.2641, 0.6251]], "relaxed_in": "r²SCAN", "starting_structure": "a calculated one from the Open Quantum Materials Database"}, "values": {"host_band_gap_eV": 0.85, "stable_charges": [1, 0], "transition_levels": [{"charges": "+1/0", "above_valence_band_eV": 0.85, "below_conduction_band_eV": 0.0, "kind": "shallow donor"}]}, "ground_state": {"method": "r²SCAN", "program": "our DFT code", "energy_above_hull_meV_per_atom": 8, "magnetic_order": "none"}, "notes_on_the_results": {"notes": ["Charges from +1 to −1 were calculated, in a supercell of 48 atoms whose images lie 10.8 Å apart. There, at one mean-value k-point, away from Γ, VASP relaxed ten defect structures with PBEsol, and then, with r²SCAN, the best at each charge that the defect held. A relaxation stops, often at its first step in the second functional, once it is predicted to gain under 4 meV more in the first or 8 meV in the second, and that gain is counted. One that runs out of steps may have up to 50 meV left. The size correction (after Kumagai and Oba) uses a static permittivity of 11.9 to 18.4 by axis, from our DFT code's perturbation theory with r²SCAN. That functional gives this crystal a direct gap of only 0.17 eV, so the permittivity is a rough one, from a coarse k-mesh that avoids the points of high symmetry.", "VASP then ran HSE06 on two of the defect's structures and on the perfect cell, with the atoms held. Those are the states that were stable in r²SCAN or might become so, and the hybrid hasn't tested any other charge. The valence-band top is the perfect cell's highest level, moved by r²SCAN's step from its k-point to the true top, and the gap of 0.8 eV is HSE06's by our DFT code. These values leave out spin–orbit coupling, which narrows the ground state's gap by 0.04 eV.", "As the Fermi level rises through the gap, the defect's charge goes from +1 to 0. (+1/0) is shallow: no deeper state of its electron was found, and a hydrogen-like model with a calculated band mass of 0.095 free-electron masses binds it by under 0.01 eV. No negative state was found to be stable in the gap (though the crossing (+1/−1) lies only 0.15 eV inside the conduction band).", "Counting from the valence-band top, the study from r²SCAN's energies, in the same gap, has (+1/−1) at 0.80 eV.", "At a charge of +1, it has 1 Si at 1.61 Å, where Se had 1 Si at 2.30 Å, 1 Cu at 2.41 Å, 1 Ag at 2.63 Å and 1 Hg at 2.72 Å (of which 1 Ag is now 3.65 Å away, 1 Cu is now 3.48 Å away and 1 Hg is now 3.68 Å away), and lies 0.8 Å off the site.", "With so narrow a gap in r²SCAN the bands are far from parabolic, so the band mass is rough, and so is a shallow level's depth. Only the nearest neighbours are listed, so longer bonds may be left out."]}, "run_times": {"this_property": ["Our DFT code, r²SCAN single point (8 atoms, 4×4×4 k-mesh): 10 s on 4 vCPUs (AMD EPYC).", "Our DFT code, HSE06 single point with band energies, 2 runs (8 atoms, 75 k-points): 58 s (bands at 2 k-points) and 87 s (bands at 3 k-points) on 16 vCPUs (AMD EPYC).", "Our DFT code, HSE06 single point (8 atoms, 75 k-points): 43 s on 16 vCPUs (AMD EPYC).", "Our DFT code, r²SCAN single point with band energies (8 atoms, 5×5×5 k-mesh, bands at 4 k-points): 13 s on 4 vCPUs (AMD EPYC).", "Our DFT code, r²SCAN DFPT permittivity and Born charges with their ground state (8 atoms, 4×4×4 k-mesh): 3.9 min on 16 vCPUs (AMD EPYC).", "Our DFT code, r²SCAN DFPT Γ-point phonons with their ground state (8 atoms, 4×4×4 k-mesh): 9.1 min on 16 vCPUs (AMD EPYC).", "pydefect, finite-size charge corrections, 11 runs: 2 to 3 s each on 4 vCPUs (AMD EPYC), summing to 29 s.", "Its runs, timed or not, include those on the perfect crystal, and the semilocal search for the defect's structures."]}}